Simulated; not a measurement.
{"formula": "Sc3InC", "space_group": "Pm-3m", "property": "vacancy", "of": {"defect": "In vacancy", "charge": 0}, "method": {"name": "r²SCAN supercell, relaxed in a fixed cell", "program": "dft", "known_error": "In 25 pure metals the vacancy's energy was 0.3 eV from the measured one on average and up to 1.1 eV off; no alloy or metallic compound was checked, and of magnetic compounds only two oxides, whose O vacancies were 0.3 and 0.9 eV too high."}, "notes": ["It is in a supercell of 50 atoms that repeats every 10.2 Å.", "In the compound the chemical potential of In is at most its element's, and wherever it is lower, the vacancy costs less by as much."], "caution": "Some of these results are doubtful; see the notes after them.", "values": {"formation_energy_with_its_atom_put_in_its_element_eV": 4.3, "the_same_with_no_atom_moved_eV": 4.45, "element_as": "tetragonal In (space group I4/mmm)", "change_of_net_moment_muB": null}, "structure": {"cell": {"a": 4.543}, "sites": [["Sc", "3c", 0, 0.5, 0.5], ["In", "1a", 0, 0, 0], ["C", "1b", 0.5, 0.5, 0.5]], "relaxed_in": "r²SCAN", "starting_structure": "a calculated one from the Materials Project"}, "ground_state": {"method": "r²SCAN", "program": "dft", "energy_above_hull_meV_per_atom": 0, "magnetic_order": "none"}, "notes_on_the_results": {"notes": ["Relaxing moves the nearest atoms: 12 Sc by 0.06 Å outwards.", "The defect shifts the Fermi level of so small a cell, so the energy can lie 0.5 eV above a lone defect's.", "A learned potential (PET-OMat) gave DFT its first guess, and found no other low minimum by pushing the atoms around this vacancy.", "It came out with a moment of 0.5 μB, which isn't settled, since r²SCAN gives false moments to some non-magnetic metals."]}, "run_times": {"this_property": ["The learned potential PET-OMat, relaxations of a supercell with a vacancy (49 atoms, 1 defect position): 28 s on 16 vCPUs (AMD EPYC).", "r²SCAN relaxation in a fixed cell, 3 runs (18 k-points): from 22 s (49 atoms, 4 steps) to 86 s (49 atoms, spin-polarised, 3 steps) on 16 vCPUs (AMD EPYC), summing to 2.3 min.", "r²SCAN single point, 4 runs (49 atoms, spin-polarised): from 52 s (18 k-points) to 9.5 min (180 k-points) on 16 vCPUs (AMD EPYC), summing to 13 min.", "r²SCAN single point, 2 runs (5 atoms): 10 s (180 k-points) and 47 s (1,800 k-points) on 4 vCPUs (AMD EPYC).", "Together these used 4.4 vCPU-hours.", "Its runs, timed or not, include those on the perfect crystal, but not any shared ones behind its element's energy."]}}